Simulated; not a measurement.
{"formula": "La3CoSi3", "space_group": "P-1", "property": "magnetic ground state among collinear orders", "method": {"name": "r²SCAN", "program": "dft", "known_error": "On metals of V to Ni other than oxides and halides in our tests, it told rightly whether a magnet has a net moment or is an antiferromagnet in 82 of 96, made strong magnets' net moments 14% too large on average, and gave moments to 13 of 22 that have no magnetic order. Its competing phases and elements may have used any of our builds. Put on one zero, their energies agreed within 0.13 meV per atom in nine of ten, but about one magnetic run in fifty ended in another state."}, "notes": ["The moments are spins alone, and a site's is that within a sphere whose radius is about 0.4 of its atom's shortest bond.", "A label such as La2 counts that element's sites, in the structure's order.", "r²SCAN puts the magnetic metals Cr, Fe and Co too low in energy beside many of their compounds, so one that has been made can seem unstable, most of all where that element is among its competing phases.", "Plain r²SCAN's moments in the antiferromagnetic metals that we tested were about right where the measured ones are large, but 1 to 2 μB too high where those are about 2 μB or less. Plain r²SCAN also gives moments, small or large, to many metals that have no magnetic order."], "caution": "Some of these results are doubtful; see the notes after them.", "values": {"magnetic_order": "antiferromagnetic", "kind_of_order_is_decided_in_this_method": true, "net_moment_μB_per_formula_unit": 0.0, "site_moments_μB": {"La2": [0.08, -0.08], "La1": [0.03, -0.03], "Co": [1.08, -1.08]}, "list_of_orders_from_another_structure_or_filling": [{"order": "the ground state's order (spins opposed in half of the Co–Co pairs at 3.47 Å, all at 5.90 Å and all at 10.56 Å)", "energy_meV_per_magnetic_atom": -21}, {"order": "spins opposed in half of the Co–Co pairs at 3.47 Å, all at 5.90 Å and none at 10.56 Å", "energy_meV_per_magnetic_atom": -19.0}, {"order": "spins opposed in none of the Co–Co pairs at 3.47 Å, all at 5.90 Å and all at 10.56 Å", "energy_meV_per_magnetic_atom": -11.7}, {"order": "spins opposed in none of the Co–Co pairs at 3.47 Å, none at 5.90 Å and all at 10.56 Å", "energy_meV_per_magnetic_atom": -5.6}, {"order": "parallel spins", "energy_meV_per_magnetic_atom": 0}, {"order": "spins opposed in all of the Co–Co pairs at 3.47 Å, all at 5.90 Å and all at 10.56 Å (0.9 μB on Co)", "energy_meV_per_magnetic_atom": 35}]}, "structure": {"cell": {"a": 4.28, "b": 6.13, "c": 13.323, "alpha": 90.09, "beta": 98.29, "gamma": 109.51}, "sites": [["La", "2i", 0.027, 0.2666, 0.2681], ["La", "2i", 0.1839, 0.2979, 0.5807], ["La", "2i", 0.366, 0.3384, 0.8873], ["Co", "2i", 0.3886, 0.0579, 0.1016], ["Si", "2i", 0.093, 0.8309, 0.957], ["Si", "2i", 0.3246, 0.873, 0.2607], ["Si", "2i", 0.4766, 0.8855, 0.5757]], "relaxed_in": "r²SCAN", "starting_structure": "a calculated one from the Alexandria database"}, "ground_state": {"method": "r²SCAN", "program": "dft", "energy_above_hull_meV_per_atom": 64}, "notes_on_the_results": {"notes": ["By their coarse meshes of k-points, the list's energies can be several meV off.", "The runs in the list of orders had another structure, spin state or filling of the orbitals than the ground state, so their energies don't measure the coupling of its spins.", "The crystal's relaxation began in space group C2/m with 14 atoms in the primitive cell, and didn't keep that symmetry.", "Spins are parallel out to 3.15 Å, and opposed in all of the Co–Co pairs at 3.84 Å and in all at 4.28 Å. The spins form alternating (1 −1 1) layers, 3.7 Å apart.", "This is the lowest state found from 23 collinear starts. The list's distances and energies, per Co, are from rougher runs with fewer k-points, on one structure from earlier in the search, far from the final one. With the full k-points, this state lies 55 meV per Co below the state whose large Co spins are parallel. The list leaves out further states, from −1.2 up.", "This order ends lower than in the list, after a relaxation that strains the crystal by up to 1.2% and shifts atoms by up to 0.25 Å.", "Parallel spins gain 35 meV per Co by a distortion that changes the crystal's symmetry, to which an opposed order led, and the comparison allows for that."]}}